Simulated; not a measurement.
{"formula": "ZnWO4", "space_group": "P2/c", "property": "electronic permittivity and Born charges", "method": {"name": "HSE06 perturbation theory, with the ions held, on the structure from r²SCAN", "program": "dft", "known_error": "In our tests of HSE06 on 19 crystals without moments, the electronic permittivity was typically 2% from the measured one, and at worst 35% too low."}, "notes": ["The indices and the reflectance, at normal incidence, hold well below the gap and above the vibrations, and the polarisability is by Clausius and Mossotti's relation. A single permittivity is a mean over directions, and the single index and the reflectance follow from the mean electronic permittivity. The principal indices are listed lowest first, and the birefringence is their spread.", "Tensors have x along a and y in the plane of a and b, and a Born tensor is that of the atom at its site's listed position, with a row for each direction of the field. An element's sites are numbered in the structure's order.", "The structure's stability wasn't tested in HSE06.", "The values leave out spin–orbit coupling.", "The remaining notes are on the crystal's structure and ground state.", "In a wide-gap oxide of Ti, V, Nb, Ta, Mo or W, the gap in r²SCAN is typically 0 to 15% below the measured edge of absorption, by our tests."], "caution": "The crystal's structure or ground state is in some doubt; see the notes after the results.", "values": {"electronic_permittivity": 4.53, "refractive_index": 2.13, "principal_refractive_indices": [2.075, 2.09, 2.215], "birefringence": 0.14, "reflectance_below_the_gap": 0.13, "electronic_polarisability_Å3_per_formula_unit": 8.48, "electronic_permittivity_tensor": [[4.39, 0, 0.1], [0, 4.3, 0], [0.1, 0, 4.89]], "born_charges_e": [{"site": "Zn", "mean": 2.92, "tensor": [[3.42, 0, 0.07], [0, 2.66, 0], [0.03, 0, 2.7]]}, {"site": "W", "mean": 6.19, "tensor": [[5.22, 0, 0.2], [0, 5.86, 0], [0.29, 0, 7.5]]}, {"site": "O1", "mean": -2.2, "tensor": [[-2.43, -1.18, -0.86], [-1.34, -2.3, -0.71], [-1.0, -0.57, -1.87]]}, {"site": "O2", "mean": -2.36, "tensor": [[-1.89, -0.34, 0.72], [-0.27, -1.96, -0.75], [0.84, -0.94, -3.22]]}]}, "measured": ["Measured: refractive index 2.19 (single crystal, at 633 nm).", "Measured: refractive index 2.2."], "structure": {"cell": {"a": 4.675, "b": 5.725, "c": 4.912, "beta": 90.57}, "sites": [["Zn", "2e", 0, 0.1797, 0.25], ["W", "2f", 0.5, 0.683, 0.25], ["O", "4g", 0.2438, 0.124, 0.5969], ["O", "4g", 0.2832, 0.394, 0.0635]], "relaxed_in": "r²SCAN", "starting_structure": "a measured one from the Crystallography Open Database"}, "ground_state": {"method": "r²SCAN", "program": "dft", "energy_above_hull_meV_per_atom": 0, "magnetic_order": "none"}, "notes_on_the_results": {"notes": ["The remaining notes are on the crystal's structure and ground state.", "Learned potentials relaxed some other structures of this formula and put them higher, and DFT didn't calculate them, so one may still be lower."]}, "run_times": {"this_property": ["HSE06 single point (12 atoms, 3×3×3 k-mesh): 12 s on 16 vCPUs (AMD EPYC).", "HSE06 DFPT permittivity and Born charges with their ground state (12 atoms, 3×3×3 k-mesh, 4×4×4 k-mesh for the field's response in a reduced basis, 3×3×3 k-mesh for the exact exchange in that response): 22 min on 16 vCPUs (AMD EPYC).", "Together these used 5.9 vCPU-hours."]}}